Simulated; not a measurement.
{"formula": "C12H18Cu4I4N4", "space_group": "P-1", "property": "relaxed structure and formation energy", "method": {"name": "r²SCAN+rVV10", "program": "dft", "known_error": "On molecular and organic crystals with hydrogen in our tests, none with a Hubbard U, it put 14 formation energies 0.1 eV per atom below their measured enthalpies, and made volumes 5% too small, on average. Its competing phases and elements may have used any of our builds. Put on one zero, their energies agreed within 0.13 meV per atom in nine of ten, but about one magnetic run in fifty ended in another state."}, "notes": ["The values with spin–orbit coupling rest on a further run, with no atom moved. All the others leave it out.", "The hull is built from a list of measured and predicted phases of these elements, in the same method. Most of those were relaxed by a learned potential and then loosely by DFT, which in a few left the potential's cell as it was.", "In our tests the cohesive energies of 22 transition metals missed by 0.4 eV per atom on average, and a compound carries its elements' errors in proportion.", "The formation energy leaves out zero-point energy, which matters with so much hydrogen.", "An organic compound can lie far above the hull and still keep, since its bonds change only over high barriers.", "The groups are judged by their atoms' distances, and leave out bonds to metals.", "A label such as N1 counts that element's sites, in the structure's order.", "The formation energy is relative to N₂ molecules, H₂ molecules, fcc Cu, graphite and solid I₂.", "Our list of phases has no other structure of this formula, so none was compared.", "r²SCAN binds monovalent Cu in halides too weakly against divalent Cu and the metal, by 0.3 to 0.5 eV for each Cu atom in our tests against measurement. So it makes the real CuCl, CuBr and CuI unstable, and halides with less Cu too stable.", "r²SCAN+rVV10 puts Cu's and Ag's filled d levels too high, so such a compound's gap is typically 0.6 to 1.1 eV too narrow, and can close."], "values": {"formation_energy_eV_per_atom": -0.13, "energy_above_hull_meV_per_atom": 170, "cohesive_energy_eV_per_atom": 4.32, "band_gap_eV": 2.82, "gap_is_direct": true, "least_direct_gap_eV": 2.82, "density_g_per_cm3": 3.33, "volume_Å3_per_atom": 11.63, "magnetic_order": "none", "formation_energy_with_spin_orbit_eV_per_atom": -0.128, "band_gap_with_spin_orbit_eV": 2.76, "least_direct_gap_with_spin_orbit_eV": 2.76, "covalent_groups_of_non_metals_per_formula_unit": {"C12H18N4": 1}, "dimensions_of_bonding": 2, "is_polar": false, "nearest_neighbours_Å": {"H–C": 1.08, "N–C": 1.33, "N–Cu": 1.99, "Cu–I": 2.58}, "neighbours": {"N1": "2 C at 1.33 and 1.38 Å (107° apart) and 1 Cu at 1.99 Å", "N2": "3 C (1 at 1.35, 1 at 1.38 and 1 at 1.45 Å)", "H1, H2, H3, H4, H5, H6, H7, H8 and H9": "1 C at 1.08 to 1.10 Å", "Cu1": "1 N at 1.99 Å, 3 I (1 at 2.58, 1 at 2.65 and 1 at 2.91 Å) and 2 Cu at 2.65 and 2.66 Å [CuNI₃, with angles of 89 to 123°]", "Cu2": "4 I at 2.59 to 2.73 Å and 2 Cu at 2.65 and 2.66 Å [CuI₄, with angles of 96 to 126°]", "C1 and C2": "1 H at 1.08 Å, 1 C at 1.36 Å and 1 N at 1.38 Å (C–C–N 106 to 109°)", "C3": "2 N at 1.33 and 1.35 Å and 1 C at 1.48 Å", "C4": "2 H at 1.09 and 1.10 Å (108° apart) and 2 C at 1.52 Å (C–C–C 112°)", "C5": "3 H at 1.09 Å and 1 C at 1.48 Å", "C6": "2 H at 1.09 Å (108° apart), 1 N at 1.45 Å and 1 C at 1.52 Å (N–C–C 112°)", "I1": "3 Cu (1 at 2.58, 1 at 2.63 and 1 at 2.66 Å)", "I2": "4 Cu at 2.59 to 2.91 Å"}, "shortest_distances_of_other_pairs_Å": {"Cu–C": 2.96}, "lowest_mixture_of_other_formulas": [{"formula": "NH4I", "space_group": "P4/nmm", "share_of_atoms": 0.571, "formation_energy_eV_per_atom": -0.499, "structure_is_from": "the Materials Project"}, {"formula": "C", "share_of_atoms": 0.274}, {"formula": "Cu", "share_of_atoms": 0.095}, {"formula": "CH4", "space_group": "I-43m", "share_of_atoms": 0.059, "formation_energy_eV_per_atom": -0.258, "structure_is_from": "the Materials Project"}], "energy_above_that_mixture_meV_per_atom": 170}, "measured": ["Measured at 200 K: a = 4.290 Å, b = 10.405 Å, c = 12.346 Å, α = 110.33°, β = 95.58° and γ = 92.30° (Yuan et al., CrystEngComm, 2013; COD 7210954). The relaxed volume is 4.7% smaller. In the measured cell, the relaxed fractional coordinates put every atom within 0.24 Å of its measured place. One Cu atom's 2 nearest Cu in the measured crystal lie at a mean of 2.91 Å, and in the relaxed one the same atoms lie at a mean of 2.65 Å. Either the calculation or the measurement may be at fault, since published coordinates are often much less sure than the cell.", "Measured: volume 12.21 Å³/atom (200 K, diffraction)."], "structure": {"cell": {"a": 4.169, "b": 10.231, "c": 12.201, "alpha": 108.78, "beta": 95.01, "gamma": 93.72}, "sites": [["N", "2i", 0.0584, 0.2316, 0.2132], ["N", "2i", 0.331, 0.095, 0.2851], ["H", "2i", 0.1305, 0.8987, 0.1619], ["H", "2i", 0.2123, 0.9303, 0.9298], ["H", "2i", 0.1695, 0.9573, 0.4275], ["H", "2i", 0.2385, 0.8754, 0.6076], ["H", "2i", 0.3145, 0.128, 0.5165], ["H", "2i", 0.2941, 0.64, 0.6132], ["H", "2i", 0.3467, 0.4426, 0.3867], ["H", "2i", 0.3706, 0.0492, 0.6917], ["H", "2i", 0.4128, 0.3409, 0.4786], ["Cu", "2i", 0.0223, 0.6111, 0.8442], ["Cu", "2i", 0.4961, 0.4516, 0.8468], ["C", "2i", 0.0342, 0.9043, 0.8546], ["C", "2i", 0.1331, 0.01, 0.1891], ["C", "2i", 0.2796, 0.2282, 0.2978], ["C", "2i", 0.3883, 0.0288, 0.4627], ["C", "2i", 0.4458, 0.3491, 0.3929], ["C", "2i", 0.4507, 0.9515, 0.6387], ["I", "2i", 0.0593, 0.6439, 0.2898], ["I", "2i", 0.4654, 0.3049, -0.0027]], "relaxed_in": "r²SCAN+rVV10", "before_relaxation": {"source": "a measured one from the Crystallography Open Database", "space_group": "P-1", "cell": {"a": 4.29, "b": 10.405, "c": 12.346, "alpha": 110.33, "beta": 95.58, "gamma": 92.3}, "sites": [["N", "2i", 0.0569, 0.2244, 0.2149], ["N", "2i", 0.3214, 0.0902, 0.2864], ["H", "2i", 0.1047, 0.9081, 0.1628], ["H", "2i", 0.1953, 0.9406, 0.9162], ["H", "2i", 0.1956, 0.9655, 0.4336], ["H", "2i", 0.2737, 0.8903, 0.6089], ["H", "2i", 0.3291, 0.119, 0.5125], ["H", "2i", 0.339, 0.653, 0.6174], ["H", "2i", 0.348, 0.4264, 0.3865], ["H", "2i", 0.3898, 0.0466, 0.6855], ["H", "2i", 0.4099, 0.3367, 0.4676], ["Cu", "2i", 0.0277, 0.6218, 0.8426], ["Cu", "2i", 0.4862, 0.4384, 0.8539], ["C", "2i", 0.0389, 0.9109, 0.8508], ["C", "2i", 0.1234, 0.0058, 0.192], ["C", "2i", 0.2737, 0.2218, 0.299], ["C", "2i", 0.3892, 0.0282, 0.4633], ["C", "2i", 0.4367, 0.3431, 0.3917], ["C", "2i", 0.4608, 0.9569, 0.6388], ["I", "2i", 0.0648, 0.6373, 0.2823], ["I", "2i", 0.4642, 0.3032, 0.0025]]}}, "notes_on_the_results": {"notes": ["DFT reaches this structure both by itself and after a learned potential has taken the relaxation's first steps. No distortion of lower symmetry was looked for, except any that an order of spins or orbitals brings, so the crystal may be unstable against one.", "Through its 1 N and 3 I, Cu1 shares edges with 2 Cu, and corners with 4 Cu (Cu–I–Cu 97 to 113°). Through its 4 I, Cu2 shares edges with 3 Cu, and corners with 4 Cu (Cu–I–Cu 104 to 113°). That count leaves out C.", "The strongest bonds, judged by their lengths, form layers, and the shortest contact between those is H–H at 2.39 Å. Between atoms other than H it is C–C at 3.31 Å.", "The relaxed crystal is itself among the listed phases, and the Materials Project or the COD lists a sample in its space group.", "No moments survive from a start with parallel spins.", "The band gap is direct, at Γ. The valence bands are as high at the zone-boundary point k = (0, 0, 0.5), to within 0.01 eV. Here k is in the reciprocal axes of the conventional cell."]}, "run_times": {"relaxation_and_ground_state": ["The learned potential PET-MAD, first guess at the structure, which DFT may not use (42 atoms): 41 s on 4 vCPUs (Intel Xeon).", "r²SCAN+rVV10 single point, 3 runs (42 atoms): from 10 s (16 k-points) to 19 s (20 k-points, spin-polarised) on 16 vCPUs (AMD EPYC), summing to 46 s.", "r²SCAN+rVV10 relaxation, 3 runs (42 atoms): from 25 s (16 k-points, 10 steps) to 40 s (96 k-points, 2 steps) on 16 vCPUs (AMD EPYC), summing to 95 s.", "r²SCAN+rVV10 single point with band energies, 2 runs (42 atoms, 20 k-points): 14 s (bands at 29 k-points) and 27 s (bands at 107 k-points) on 16 vCPUs (AMD EPYC).", "r²SCAN+rVV10+SOC single point with band energies (42 atoms, 16 k-points, bands at 12 k-points): 30 s on 16 vCPUs (AMD EPYC).", "Together these used 59 vCPU-minutes."]}}